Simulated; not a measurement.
{"formula": "Ti6Co5", "space_group": "Cmmm", "property": "Bader charges", "method": {"name": "r²SCAN, with Bader's analysis of the density", "program": "our DFT code", "known_error": "In our tests on over 100 crystals, our DFT code's and VASP's mean charges of an element differed by 0.01 e in the median, and by about 0.3 e at most, in perchlorates, where our DFT code's match a calculation with all the electrons."}, "notes": ["Sites are numbered by element in the order of the structure's list, and are given only where an element's atoms differ by 0.05 e or more.", "A Bader charge is not an oxidation state: in a salt it's usually smaller, and in an alloy it also counts how the atoms share the space.", "Our own script averages the atoms' charges, and gives any maximum of the density on a bond between two like atoms of a non-metal or metalloid to those atoms.", "Electrons between the atoms, as in an electride, count as an atom's unless the density has a maximum there.", "The remaining notes are on the crystal's structure and ground state.", "r²SCAN puts the magnetic metals Cr, Fe and Co too low in energy beside many of their compounds, so one that has been made can seem unstable, most of all where that element is among its competing phases.", "r²SCAN can give a metal moments that are too large, or that the real one lacks, and can choose the wrong order."], "structure": {"cell": {"a": 4.176, "b": 12.497, "c": 5.913}, "sites": [["Ti", "4k", 0, 0, 0.2601], ["Ti", "8n", 0, 0.3384, 0.2547], ["Co", "2b", 0.5, 0, 0], ["Co", "4i", 0, 0.1686, 0], ["Co", "4j", 0, 0.1715, 0.5]], "relaxed_in": "r²SCAN", "starting_structure": "a calculated one from the Alexandria database"}, "values": {"mean_charges_e": {"Ti": 1.26, "Co": -1.51}, "charges_of_unlike_sites_e": {"Ti1": 1.22, "Ti2": 1.28, "Co1": -1.74, "Co2": -1.2, "Co3": -1.71}, "mean_basin_volumes_Å3": {"Ti": 10.7, "Co": 18.0}}, "ground_state": {"method": "r²SCAN", "program": "our DFT code", "energy_above_hull_meV_per_atom": 101, "magnetic_order": "ferromagnetic"}, "run_times": {"this_property": ["Our DFT code, r²SCAN single point with Bader charges (11 atoms, 576 k-points, spin-polarised): 56 s on 16 vCPUs (AMD EPYC)."]}}